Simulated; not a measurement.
{"material": "amorphous Ge₂₉Te₇₁", "family": "infrared chalcogenide glasses", "design": {"base": "Te", "second": "Ge", "second_percent": 29, "third": null, "third_percent": 0, "fourth": null, "fourth_percent": 0}, "nominal_atomic_percent": {"Ge": 29.0, "Te": 71.0}, "method": "One cell of this glass, which learned potentials quenched from the melt and DFT then relaxed. One cell's values scatter about the glass's. The melts were cooled under a load, which was chosen to bring six trial glasses near their measured densities. So fast a quench leaves more disorder than a real glass has, and the composition may really crystallise or unmix. VASP then calculated the cells in r²SCAN+rVV10 at one k-point, without spin. A cell counts as relaxed if no force is over 0.15 eV/Å. A learned potential proposes how the ions follow a strain or a field, and directions in which it slides are pinned. That can leave one cell's modulus a fifth too high. The moduli are Voigt's averages, an upper bound. Neighbours are counted within 0.4 Å of the sum of their covalent radii but not across four-membered rings, and their means are over the atoms. The mean bond length averages each kind of bond's median. The formation energy is from the elements' crystals and molecules, whose runs had their own cutoff and k-meshes, with no correction. The electrons' responses are plain r²SCAN's. The spectrum is of independent electrons on a finer mesh, with the empty bands raised by HSE06's shift. Tauc's line is fitted where α is 100,000 to 400,000 per cm. The index is at 1550 nm, from that spectrum alone. The index leaves out the defects' absorption, below the Tauc gap or under 0.25 eV in r²SCAN. A nearly gapless cell's index can be a fifth from the others'.", "check_against_measurements": {"summary": "Against measurements on chalcogenide films and glasses, this method's mean error, and its root-mean-square error in a change, were: density 3% low and 4% (32 cases, and 1 with no value); Young's modulus 14% low and 20% (32 cases); index 7% high and 11% (18 cases); dielectric constant κ 4% high and 24% (8 cases, and 2 with no value); Tauc gap 22% low and 29% (27 cases). Over amorphous materials of all sorts, they were 1% high and 2% for 50 bond lengths, and 1% high and 13% for 53 coordination numbers. Between like materials the Tauc gap did no better than predicting no change. There were too few cases to judge dielectric constant κ. No formation energy or thermal conductivity was compared.", "properties": {"density": {"bar": "met", "least_change_taken_as_resolved": "10%"}, "Young's modulus": {"bar": "missed, with an error in a change of 20%, against a bar of 13% and 44% for predicting no change", "least_change_taken_as_resolved": "22%"}, "refractive index": {"bar": "missed, with an error in a change of 11%, against a bar of 3.5% and 22% for predicting no change", "least_change_taken_as_resolved": "13%"}, "mean bond length": {"bar": "missed, with an error in a change of 2.7% among films, against a bar of 2% and 22% for predicting no change", "least_change_taken_as_resolved": "4%"}, "mean coordination number": {"bar": "missed, with an error in a change of 13% (15% among films), against a bar of 10% and 69% for predicting no change", "least_change_taken_as_resolved": "17%"}}, "failed": {"Tauc gap, between like materials": "an error in a change of 29%, against a bar of 9% and 24% for predicting no change"}}, "atoms_in_the_cell": {"Ge": 29, "Te": 71}, "density_g_per_cm3": 5.324, "youngs_modulus_gpa": 17.912, "mean_coordination": 2.64, "mean_bond_length_angstrom": 2.664, "formation_energy_ev_per_atom": 0.074, "refractive_index": 4.333, "tauc_gap_ev": 0.553, "bulk_modulus_gpa": 14.044, "shear_modulus_gpa": 6.956, "hse06_gap_between_levels_at_gamma_ev": 0.522, "failures": ["It gave no response to a field. Its ε∞ was very uneven or far too large, as a level in the gap can make it, and is left out."], "structure_from_the_learned_potential": {"cubic_cell_side_angstrom": 15.133, "positions_angstrom": {"Ge": [[0.121, 12.999, 0.097], [9.805, 2.193, 6.009], [5.765, 5.616, 2.263], [13.863, 9.178, 4.741], [1.029, 2.237, 10.365], [9.686, 6.684, 12.963], [3.655, 12.578, 7.791], [7.585, 0.199, 15.131], [7.247, 4.663, 5.668], [0.856, 8.366, 7.384], [1.845, 5.144, 0.579], [12.286, 7.256, 5.559], [8.545, 4.954, 14.344], [4.036, 2.66, 4.124], [1.546, 7.124, 14.124], [9.411, 10.562, 11.866], [11.308, 12.02, 4.28], [13.677, 14.63, 12.541], [4.618, 11.57, 9.811], [6.575, 12.124, 14.576], [6.906, 1.801, 13.297], [13.455, 5.221, 11.645], [10.747, 11.501, 8.354], [8.729, 5.267, 7.611], [1.675, 7.398, 10.767], [9.512, 0.353, 1.708], [1.891, 5.447, 9.257], [1.682, 14.794, 2.853], [5.903, 15.05, 9.924]], "Te": [[8.28, 13.579, 13.276], [14.77, 13.916, 4.233], [14.623, 7.547, 12.267], [9.546, 10.015, 4.718], [4.076, 0.003, 8.048], [5.445, 3.042, 1.984], [11.355, 0.241, 5.296], [6.963, 12.661, 9.899], [1.446, 3.595, 12.646], [1.07, 9.242, 0.531], [1.045, 12.53, 7.588], [1.573, 3.464, 3.744], [5.003, 10.36, 13.465], [9.103, 3.767, 4.062], [15.069, 10.912, 13.658], [13.569, 7.646, 7.99], [12.409, 0.18, 8.636], [13.019, 4.187, 2.664], [14.533, 6.308, 1.497], [8.46, 11.381, 6.936], [1.526, 9.683, 9.548], [10.122, 2.911, 14.528], [13.013, 1.51, 11.038], [7.523, 6.079, 9.741], [14.161, 12.571, 11.009], [5.064, 12.409, 3.627], [7.633, 1.719, 9.27], [3.716, 6.987, 1.416], [11.007, 10.435, 14.04], [3.577, 0.095, 4.573], [1.264, 1.836, 1.484], [6.164, 4.304, 13.528], [11.512, 7.739, 14.508], [7.66, 8.743, 8.564], [3.52, 3.649, 10.132], [4.859, 9.085, 9.091], [1.201, 10.156, 5.474], [8.652, 13.118, 2.773], [4.806, 0.727, 12.123], [11.67, 14.001, 14.061], [6.233, 6.783, 4.574], [10.451, 13.724, 9.767], [10.52, 3.438, 8.165], [13.944, 1.279, 5.141], [3.33, 11.997, 12.034], [3.569, 7.39, 12.496], [4.833, 10.99, 6.083], [9.798, 7.429, 6.608], [11.261, 7.881, 2.837], [7.882, 8.448, 12.513], [2.076, 12.472, 1.722], [9.143, 1.984, 11.908], [5.603, 9.982, 2.387], [13.363, 4.841, 5.271], [8.175, 6.288, 1.424], [0.565, 7.451, 3.714], [7.968, 0.424, 6.584], [14.627, 4.291, 9.306], [5.331, 14.077, 0.656], [1.257, 13.953, 10.063], [10.98, 5.709, 10.857], [13.917, 3.641, 13.69], [12.727, 10.237, 2.548], [5.081, 3.326, 6.406], [7.963, 10.475, 0.983], [7.581, 0.407, 3.635], [12.732, 11.604, 6.696], [2.449, 6.347, 6.901], [0.812, 15.066, 13.786], [11.145, 9.573, 10.043], [13.098, 13.83, 1.373]]}}, "structure_relaxed_by_dft": {"cubic_cell_side_angstrom": 15.158, "positions_angstrom": {"Ge": [[0.278, 13.007, 0.124], [9.76, 2.293, 5.972], [5.725, 5.659, 2.269], [13.889, 8.7, 4.376], [0.751, 2.133, 10.306], [9.829, 6.782, 13.127], [3.809, 12.501, 7.734], [7.603, 0.289, 0.086], [7.194, 4.794, 5.716], [0.813, 8.296, 7.33], [2.05, 5.036, 0.466], [12.352, 7.179, 5.793], [8.606, 5.062, 14.478], [4.054, 2.66, 4.122], [1.385, 7.16, 14.267], [9.727, 10.799, 12.092], [11.361, 12.105, 4.252], [13.85, 14.524, 12.484], [4.746, 11.495, 9.769], [6.541, 12.242, 14.545], [6.939, 1.872, 13.398], [13.461, 5.204, 11.786], [10.798, 11.667, 8.373], [8.73, 5.394, 7.61], [1.64, 7.41, 10.803], [9.438, 0.42, 1.89], [1.849, 5.421, 9.321], [1.693, 14.786, 2.937], [6.097, 15.009, 10.006]], "Te": [[8.321, 13.714, 13.339], [14.742, 13.926, 4.223], [14.601, 7.558, 12.298], [9.264, 10.32, 4.514], [4.261, 15.064, 8.135], [5.345, 3.076, 1.888], [11.312, 0.279, 5.414], [7.126, 12.538, 10.048], [1.618, 3.555, 12.453], [0.928, 9.251, 0.66], [1.207, 12.58, 7.524], [1.591, 3.464, 3.718], [5.025, 10.41, 13.477], [9.014, 3.898, 4.045], [0.319, 10.966, 13.656], [13.551, 7.716, 8.062], [12.452, 0.366, 8.515], [12.27, 4.309, 2.637], [14.446, 5.655, 1.227], [8.459, 11.418, 7.094], [1.561, 9.65, 9.458], [10.136, 3.007, 14.729], [13.157, 1.476, 11.09], [7.582, 6.073, 9.829], [14.305, 12.531, 10.883], [4.987, 12.426, 3.664], [7.777, 1.719, 9.373], [3.691, 7.032, 1.384], [11.506, 10.5, 14.115], [3.551, 0.115, 4.689], [1.282, 1.779, 1.505], [6.196, 4.383, 13.699], [11.759, 7.723, 14.631], [7.704, 8.722, 8.734], [3.515, 3.651, 10.17], [4.887, 8.988, 9.013], [0.938, 9.928, 5.294], [8.474, 13.137, 2.828], [4.905, 0.763, 12.132], [11.795, 13.851, 13.952], [6.107, 6.861, 4.605], [10.46, 13.985, 9.644], [10.489, 3.535, 8.146], [13.94, 1.286, 5.116], [3.375, 11.999, 11.917], [3.451, 7.484, 12.641], [4.75, 10.81, 5.961], [9.804, 7.6, 6.641], [10.706, 8.299, 2.776], [8.169, 8.661, 12.614], [2.207, 12.467, 1.829], [9.177, 2.089, 12.047], [5.603, 10.026, 2.294], [13.122, 4.679, 5.17], [8.143, 6.379, 1.535], [0.424, 6.979, 3.371], [8.011, 0.442, 6.605], [14.531, 4.341, 9.405], [5.332, 14.179, 0.676], [1.428, 13.937, 9.961], [11.013, 5.667, 11.024], [14.009, 3.596, 13.746], [12.716, 10.213, 2.533], [5.138, 3.299, 6.421], [7.942, 10.561, 0.942], [7.41, 0.401, 3.734], [12.688, 11.551, 6.634], [2.395, 6.248, 6.926], [0.95, 15.018, 13.732], [11.267, 9.792, 10.102], [13.181, 13.831, 1.282]]}}, "run_times": ["melt and quench on a learned NEP in LAMMPS, and an anneal on PET-MAD-S 1.6, 6 runs (100 atoms): 954 to 1,323 s each on 4 vCPUs (AMD EPYC).", "r²SCAN+rVV10 relaxation in VASP, 6 runs (100 atoms): 780 to 1,800 s each on 16 vCPUs (AMD EPYC, Intel Xeon).", "r²SCAN response to a field in VASP, with no result, 2 runs: 62 to 106 s each on 16 vCPUs (Intel Xeon).", "r²SCAN+rVV10 elastic constants in VASP, 6 runs (100 atoms): 850 to 1,568 s each on 16 vCPUs (AMD EPYC, Intel Xeon).", "HSE06 levels in VASP, 4 runs (100 atoms): 187 to 1,286 s each on 16 vCPUs (AMD EPYC, Intel Xeon).", "r²SCAN optical spectrum in VASP, 4 runs (100 atoms): 486 to 1,096 s each on 16 vCPUs (AMD EPYC, Intel Xeon).", "r²SCAN response to a field in VASP, 2 runs (100 atoms): 4,077 to 4,292 s each on 16 vCPUs (AMD EPYC).", "r²SCAN+rVV10 force constants in VASP, 2 runs (100 atoms): 515 to 1,008 s each on 16 vCPUs (AMD EPYC, Intel Xeon)."]}